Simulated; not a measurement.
{"formula": "WSe2", "space_group": "P6_3/mmc", "property": "the optical frequencies, with the atoms that move in each", "method": {"name": "lattice dynamics at Γ, starting from the crystal as relaxed in OFR2", "program": "VASP 6.6.1", "run_in": "OFR2", "as_run": ["VASP calculated the vibrations at Γ from displacements in OFR2, for the relaxed crystal."], "in_general": "The harmonic frequencies at the zone centre of the primitive cell are calculated in the ground state's own method and magnetic order, for a metal or an insulator. They leave out the longitudinal shift, anharmonicity and the rest of the zone, so they can't show that a crystal is stable. Against 15 or more crystals' measurements, r²SCAN's and HSE06's highest frequency was typically 2 or 3% off, more if soft. Our DFT code gives the force constants, or VASP the forces on displaced atoms, from which our own scripts take them. The scripts impose the crystal's symmetry and the acoustic sum rule, and find the modes."}, "notes": ["VASP calculated the vibrations at Γ from displacements in OFR2, for the relaxed crystal."], "caution": "Some of these results are doubtful; see the notes after them.", "values": {"lowest_optical_vibration_at_Γ_in_cm⁻¹": 18, "highest_vibration_at_Γ_without_the_longitudinal_shift_in_cm⁻¹": 306}, "structure": {"cell": {"a": 3.292, "c": 13.347}, "sites": [["W", "2c", "1/3", "2/3", 0.25], ["Se", "4f", "1/3", "2/3", 0.6251]], "relaxed_in": "OFR2", "starting_structure": "a measured one from the Crystallography Open Database"}, "notes_on_the_results": {"notes": ["Optical vibrations at Γ in cm⁻¹, each with the element that has the largest share of its kinetic energy: 18 (×2, 54% W), 28 (54% W), 172 (×2, 100% Se), 173 (×2, 100% Se), 244 (×2, 54% Se), 244 (×2, 54% Se), 248 (100% Se), 250 (100% Se), 305 (54% Se), 306 (54% Se). In a polar crystal these are the transverse frequencies.", "The lowest frequency is too near zero to tell whether the crystal would distort, since for such a vibration a real one under 20 cm⁻¹ can't be told from an imaginary one.", "Each element's frequency in cm⁻¹, if one of its atoms moved in every primitive cell, all in step, with the other atoms held, as a root mean square over sites and directions: W 181 and Se 199. That leaves out the forces between an atom and its own copies, the nearest 3.3 Å away, so an atom that moved alone could be far faster. The root mean square of all the frequencies at Γ, with the three acoustic ones as zero, is 193 cm⁻¹."], "on_the_method": {"caveats": ["The lowest frequency is too near zero to tell whether the crystal would distort, since for such a vibration a real one under 20 cm⁻¹ can't be told from an imaginary one."]}}, "run_times": {"this_calculation": ["VASP, OFR2 forces in one displaced cell for Γ phonons, 4 runs (6 atoms, 128 k-points): 48 s to 1.8 min each on 16 vCPUs, summing to 5.2 min."]}}